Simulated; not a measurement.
{"formula": "BaSr3As3", "space_group": "P2_13", "property": "electric field gradients and quadrupole couplings", "method": {"name": "r²SCAN+rVV10", "program": "dft", "known_error": "In our tests on 74 crystals, 83 quadrupole couplings of various elements lay typically 10% from the measured ones, and within 25% four times in five, though small ones can be far off."}, "notes": ["The gradients are for atoms at rest. Vzz is the tensor's principal value of largest size. A coupling is the size of eQVzz/h, for the isotope's tabulated quadrupole moment Q (Stone, IAEA, INDC(NDS)-0833, 2021). A site's number counts its element's sites in the structure's order."], "caution": "Some of these results are doubtful; see the notes after them.", "values": {"sites": {"Ba": {"Vzz_1e21_V_per_m2": -7.18, "asymmetry": 0.0, "isotope": "137Ba", "quadrupole_coupling_size_MHz": 41.0, "highest_NQR_line_MHz": 20.5}, "Sr1": {"Vzz_1e21_V_per_m2": -2.16, "asymmetry": 0.0, "isotope": "87Sr", "quadrupole_coupling_size_MHz": 15.9, "highest_NQR_line_MHz": 2.65}, "Sr2": {"Vzz_1e21_V_per_m2": -2.16, "asymmetry": 0.0, "isotope": "87Sr", "quadrupole_coupling_size_MHz": 15.9, "highest_NQR_line_MHz": 2.65}, "Sr3": {"Vzz_1e21_V_per_m2": -3.04, "asymmetry": 0.0, "isotope": "87Sr", "quadrupole_coupling_size_MHz": 22.4, "highest_NQR_line_MHz": 3.74}, "As": {"Vzz_1e21_V_per_m2": 3.43, "asymmetry": 0.49, "Vzz_axis": "at 68° to its shortest bond (to Sr)", "isotope": "75As", "quadrupole_coupling_size_MHz": 25.8, "highest_NQR_line_MHz": 13.4}}}, "structure": {"cell": {"a": 9.545}, "sites": [["Ba", "4a", 0.3214, 0.3214, 0.3214], ["Sr", "4a", 0.0697, 0.0697, 0.0697], ["Sr", "4a", 0.5699, 0.5699, 0.5699], ["Sr", "4a", 0.8203, 0.8203, 0.8203], ["As", "12b", 0.0043, 0.7501, 0.1311]], "relaxed_in": "r²SCAN+rVV10", "starting_structure": "a calculated one from the Alexandria database"}, "ground_state": {"method": "r²SCAN+rVV10", "program": "dft", "energy_above_hull_meV_per_atom": 60, "magnetic_order": "none"}, "notes_on_the_results": {"notes": ["By Löwdin's projections, As's p orbital along the axis of Vzz holds 1.30 electrons, and the two across it 1.32 each on average. These counts move charge from anions to cations, so they compare only between sites with like neighbours, and to about 0.03 electron. In our tests an imbalance of under 0.2 electron followed the gradient poorly.", "At Ba, Sr1, Sr2 and Sr3, a coarser mesh of k-points may change the gradient by up to a quarter, or by 0.04 × 10²¹ V/m² where it is small.", "The remaining notes are on the crystal's structure and ground state.", "The ground state's Fermi level lies about 0.5 eV below a gap of about 1.8 eV, with 4 holes between them for every 28 atoms."]}, "run_times": {"this_property": ["r²SCAN+rVV10 single point with electric field gradients, 2 runs (28 atoms): 14 s (54 k-points) and 52 s (128 k-points) on 16 vCPUs.", "r²SCAN+rVV10 single point (28 atoms, 108 k-points): 41 s on 16 vCPUs (Intel Xeon).", "Together these used 29 vCPU-minutes."]}}